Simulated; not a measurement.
{"formula": "KLuO2", "space_group": "R-3m", "property": "relaxed structure and formation energy", "method": {"name": "r²SCAN", "program": "dft", "known_error": "On oxides and halides in our tests, it missed measured formation enthalpies by 0.07 eV per atom and volumes by 1% on average. Its competing phases and elements may have used any of our builds. Put on one zero, their energies agreed within 0.13 meV per atom in nine of ten, but about one magnetic run in fifty ended in another state."}, "notes": ["A learned potential took the relaxation's first steps, and DFT finished it. No distortion of lower symmetry was looked for, except any that an order of spins or orbitals brings, so the crystal may be unstable against one.", "The hull is built from a list of measured and predicted phases of these elements, in the same method. Most of those were relaxed by a learned potential and then loosely by DFT, which in a few left the potential's cell as it was.", "The formation energy is relative to bcc K, hcp Lu (ferromagnetic in r²SCAN, unlike the real metal; the moments lower that metal by about 25 meV per Lu atom) and O₂ molecules.", "The relaxed crystal is itself among the listed phases, one from the Materials Project.", "The gap in r²SCAN is typically 20 to 30% too narrow, by our tests."], "caution": "Some of these results are doubtful; see the notes after them.", "values": {"formation_energy_eV_per_atom": -3.016, "energy_above_hull_meV_per_atom": 0, "cohesive_energy_eV_per_atom": 5.73, "band_gap_eV": 4.24, "gap_is_direct": false, "least_direct_gap_eV": 4.3, "density_g_per_cm3": 6.72, "volume_Å3_per_atom": 15.21, "magnetic_order": "none", "dimensions_of_bonding": 3, "is_polar": false, "nearest_neighbours_Å": {"Lu–O": 2.26, "K–O": 2.76}, "neighbours": {"K": "6 O at 2.76 Å [KO₆ octahedron, angles 75 to 105°]", "Lu": "6 O at 2.26 Å [LuO₆ octahedron, angles 83 to 97°]", "O": "3 Lu at 2.26 Å and 3 K at 2.76 Å"}, "shortest_distances_of_other_pairs_Å": {"K–K": 3.37, "Lu–Lu": 3.37, "K–Lu": 3.65}, "lowest_mixture_of_other_formulas": [{"formula": "Lu2O3", "space_group": "Ia-3", "share_of_atoms": 0.625, "formation_energy_eV_per_atom": -3.86, "structure_is_from": "the Materials Project"}, {"formula": "K2O", "space_group": "Fm-3m", "share_of_atoms": 0.375, "formation_energy_eV_per_atom": -1.167, "structure_is_from": "the Materials Project"}], "energy_above_that_mixture_meV_per_atom": -166}, "structure": {"cell": {"a": 3.371, "c": 18.539}, "sites": [["K", "3a", 0, 0, 0], ["Lu", "3b", 0, 0, 0.5], ["O", "6c", 0, 0, 0.2281]], "relaxed_in": "r²SCAN", "before_relaxation": {"source": "a calculated one from the Materials Project", "space_group": "R-3m", "cell": {"a": 3.347, "c": 18.483}, "sites": [["K", "3a", 0, 0, 0], ["Lu", "3b", 0, 0, 0.5], ["O", "6c", 0, 0, 0.2273]]}}, "notes_on_the_results": {"notes": ["Through its 6 O, Lu shares edges with 6 Lu. That count leaves out K.", "Another structure of this formula, one built by analogy with a form of KNdO₂, in space group P6_3/mmc, lies 2 meV per atom above the crystal, which counts as a tie, and has nearly the same volume.", "No moments survive from a start with parallel spins.", "The band gap is indirect, from Γ to the zone-boundary point k = (0, 0.5, 1). The least direct gap lies at Γ. Here k is in the reciprocal axes of the conventional cell."]}, "run_times": {"relaxation_and_ground_state": ["r²SCAN single point, 2 runs (4 atoms): 4 s (196 k-points, spin-polarised) and 7 s (722 k-points) on 4 vCPUs (Intel Xeon 6975P-C).", "r²SCAN relaxation (4 atoms, 196 k-points, 4 steps): 10 s on 4 vCPUs (Intel Xeon Platinum 8488C).", "r²SCAN single point with band energies, 2 runs (4 atoms, 196 k-points): 5 s (bands at 8 k-points) and 6 s (bands at 98 k-points) on 4 vCPUs.", "Together these used 2.1 vCPU-minutes."]}}